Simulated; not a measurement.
{"material": "amorphous SiO₂/largely crystalline HfO₂ with an oxide layer of 50% Dy and 50% Lu", "family": "dipole layers between amorphous silica and largely crystalline hafnia", "design": {"dopant": "Lu", "codopant": "Dy", "share": 50}, "added_cations_1e14_per_cm2": {"Dy": 3.63, "Lu": 3.63}, "method": "Learned potentials made this structure. NEP89 quenched the two films, and PET-MAD relaxed them, and then, with every mass set to 25 u, melted the middle of the stack at 5000 K, held it at 3200 K for 4.5 ps, cooled it to 1400 K in 9 ps and then to 100 K, and relaxed it. r²SCAN in our DFT code at 500 eV (PAW, Γ point, dipole correction) then relaxed it for up to 12 steps, towards 0.12 eV/Å. Atoms tagged 0 stayed where the potentials put them, and those tagged 2 moved as one body. The undoped stacks' and crystalline oxides' values were calculated beforehand in our DFT code, with the same PAW files. A threshold shift is the vacuum step of a blank, which is the same stack with a layer of HfO₂, less this stack's. The learned potential is poor for open 4f shells, so it melted Y in place of Dy, and only the DFT relaxation tells the two apart. There Dy is trivalent, with its 4f electrons held in the core, so their levels are left out of the gap.", "check_against_measurements": "This method missed its check: for six elements, differences between mean shifts were 0.32 V off, where 0.25 was allowed and predicting no change gives 0.44. That supports a large change's direction, and not its size. The other quantities are unchecked. Measured with Dy alone, in other stacks: about −0.25 V from a 1 nm cap, of which an unknown share reached the interface (Van Elshocht et al., Journal of Vacuum Science and Technology B 27, 209, 2009). No measured shift was compared for Lu.", "limits": "There is no silicon channel, gate metal or fixed charge, and the layer was put at the interface by hand. The potentials have no explicit long-range electrostatics. PET-MAD's energies favour large dipoles more than r²SCAN's do, so it probably exaggerates differences between layers. The slab's free faces can set its gap. The melt's height is fixed by an assumed volume for each oxide, which the added thickness mostly repeats.", "note": "This is one small glass. Its step scatters from glass to glass by 0.6 to 1.2 V, depending on the layer, so only the mean of many is a prediction. A state's shares are as our DFT code divides it among the atoms, and another division would give other shares.", "caution": "Some of these results are doubtful; see the notes after them.", "zero_of_the_shifts": "The blank only adds HfO₂ to HfO₂, which should shift nothing, yet its vacuum step lies 0.26 ± 0.05 V from that of the stack with no layer, for an unknown cause. So the zero of these shifts is unsure by about that much, and those from the blank were mostly more negative than the measured ones.", "threshold_shift_of_all_cells_V": {"mean": -0.386, "standard_error": 0.072, "cells": 128, "mean_from_the_stack_with_no_layer": -0.121}, "r2SCAN": {"vacuum_step_hafnia_less_silica_eV": -1.492, "slab_gap_eV": 3.227, "highest_filled_state_shares": {"O": 0.93, "Si": 0.04, "Hf": 0.0, "Dy": 0.01, "Lu": 0.02}, "lowest_empty_state_shares": {"O": 0.42, "Si": 0.0, "Hf": 0.58, "Dy": 0.0, "Lu": 0.0}, "threshold_shift_V": 0.096, "largest_force_left_eV_per_angstrom": 0.067, "dopants": {"Dy": {"effective_coordination_number": 5.44, "oxygen_bond_angstrom": 2.27, "share_of_its_oxygens_on_Si": 0.71, "share_of_its_oxygens_on_Hf": 0.43}, "Lu": {"effective_coordination_number": 5.84, "oxygen_bond_angstrom": 2.258, "share_of_its_oxygens_on_Si": 0.61, "share_of_its_oxygens_on_Hf": 0.52}}, "Si_O_Si_bridges": 37, "oxygens_on_one_Si": 22, "O_O_bonds": 0}, "structure_from_the_learned_potentials": {"cell_angstrom": [10.5, 10.5, 29.0], "elements": "O O Si O Si O O O O O Si Si O O O O O O O Si O O Si O O O O O Si O O O O Si O Si O Si O O Si O O O Si O O O Si O Si Si Si Si Si O O O O O O O O O Si Si Si Si O Si O Si O O O Hf O O O O O O O Hf Hf O O O O O Hf Hf O O O O O O Hf Hf O O Hf O Hf O O Hf Hf O Hf Hf O O Hf O Hf O O Hf O O O O O O Hf O Hf O O Hf O O O Hf O Hf Hf O O Hf Hf O O Dy O Lu O Lu Dy Dy O O Dy O Lu O Lu O O O O O", "tags": "11101100100001111100010011001010101110101001101101000000001100000111111121221212111222211121221111211111122112211222122221212222112211121122211211111111111111111111", "positions_angstrom": [[0.249, 8.544, 12.648], [10.418, 4.139, 9.615], [1.2, 0.758, 9.165], [2.556, 7.418, 8.654], [1.326, 3.522, 10.613], [3.793, 0.112, 11.948], [2.048, 0.667, 7.827], [3.734, 3.728, 5.893], [10.287, 1.253, 8.553], [0.396, 8.59, 7.609], [4.088, 7.032, 8.304], [5.14, 9.681, 6.775], [4.251, 5.845, 7.216], [9.615, 6.485, 14.865], [0.516, 2.806, 15.933], [1.349, 3.697, 12.188], [0.295, 7.386, 10.055], [8.676, 3.049, 15.081], [7.866, 5.01, 7.504], [4.957, 4.532, 6.578], [5.914, 10.472, 7.976], [8.276, 10.442, 9.192], [1.022, 4.642, 8.467], [4.654, 8.32, 7.514], [3.877, 5.223, 12.153], [6.307, 9.154, 10.162], [7.579, 8.41, 7.805], [7.849, 2.363, 8.244], [5.72, 5.805, 15.174], [9.134, 9.117, 5.733], [3.028, 2.013, 13.79], [1.551, 3.405, 7.555], [7.337, 4.152, 9.935], [1.189, 8.236, 8.958], [3.432, 8.396, 18.643], [5.425, 0.436, 15.62], [7.545, 6.826, 11.53], [7.139, 3.821, 8.324], [6.599, 6.499, 13.978], [9.204, 5.132, 5.361], [0.832, 7.397, 11.711], [6.347, 9.361, 5.699], [3.873, 10.435, 6.102], [2.181, 4.631, 9.667], [6.629, 7.46, 12.671], [7.524, 7.031, 5.618], [5.048, 7.639, 12.197], [1.61, 1.962, 10.193], [2.306, 0.413, 6.243], [1.308, 9.717, 9.718], [7.704, 5.474, 5.956], [7.001, 9.549, 8.799], [0.225, 5.644, 5.749], [2.143, 3.384, 6.014], [7.676, 8.526, 6.18], [5.615, 3.677, 7.795], [6.231, 4.824, 5.549], [2.024, 1.841, 5.51], [4.545, 6.615, 9.824], [8.897, 2.059, 10.625], [0.423, 7.21, 5.293], [0.58, 5.734, 7.343], [1.295, 9.807, 5.578], [1.266, 4.502, 5.184], [0.193, 8.676, 6.018], [3.971, 6.669, 11.404], [7.722, 3.037, 11.231], [8.822, 1.428, 9.142], [8.541, 4.114, 12.135], [3.562, 0.464, 13.469], [2.817, 10.02, 14.577], [9.635, 1.906, 15.735], [9.236, 6.915, 21.981], [6.536, 2.102, 11.681], [7.487, 9.668, 23.754], [5.74, 8.379, 23.375], [3.976, 10.38, 20.158], [2.241, 4.395, 21.791], [0.962, 8.429, 19.518], [3.991, 1.985, 23.813], [8.155, 3.385, 18.71], [6.014, 1.759, 18.238], [8.368, 8.486, 16.271], [9.243, 3.137, 23.379], [0.488, 0.551, 22.28], [5.745, 4.387, 21.794], [0.492, 1.985, 23.808], [2.408, 1.707, 18.532], [9.062, 1.532, 17.259], [4.158, 2.975, 20.0], [9.238, 8.38, 23.373], [9.31, 4.943, 19.431], [3.984, 9.67, 23.749], [7.488, 7.228, 23.801], [4.642, 6.801, 15.786], [5.32, 9.514, 16.393], [1.974, 9.962, 17.214], [7.54, 1.527, 20.315], [7.488, 5.796, 22.274], [9.269, 1.586, 19.318], [2.987, 3.478, 16.447], [0.547, 0.638, 20.154], [4.919, 8.488, 20.055], [8.893, 6.978, 18.714], [2.079, 3.071, 20.004], [3.986, 7.23, 23.801], [3.989, 4.425, 23.746], [2.178, 10.154, 19.167], [2.218, 6.681, 19.19], [0.484, 9.671, 23.745], [3.987, 5.798, 22.274], [6.325, 3.34, 19.857], [7.456, 5.228, 20.244], [7.493, 1.983, 23.816], [3.989, 0.551, 22.287], [0.49, 4.426, 23.742], [4.224, 2.691, 17.888], [5.742, 9.638, 21.796], [2.239, 6.918, 21.977], [5.743, 3.134, 23.381], [2.242, 1.666, 21.992], [9.983, 5.08, 17.399], [5.738, 6.912, 21.984], [6.457, 8.637, 19.021], [2.236, 9.641, 21.791], [9.241, 4.39, 21.791], [2.242, 3.137, 23.377], [5.742, 1.662, 21.999], [3.254, 4.069, 13.677], [2.027, 6.643, 17.176], [9.239, 1.666, 21.995], [7.49, 0.549, 22.288], [10.034, 0.522, 14.982], [3.98, 6.524, 20.219], [0.039, 3.199, 19.72], [2.238, 8.382, 23.37], [8.946, 9.994, 18.951], [1.48, 4.73, 16.657], [0.488, 5.8, 22.269], [7.493, 4.424, 23.749], [9.233, 9.641, 21.794], [8.655, 6.521, 16.565], [9.542, 8.421, 19.877], [0.489, 7.23, 23.796], [7.021, 5.379, 16.189], [10.106, 4.581, 13.723], [7.283, 8.92, 13.107], [8.948, 5.715, 10.674], [4.979, 4.43, 14.664], [3.417, 8.401, 16.361], [2.069, 1.205, 15.905], [9.302, 8.939, 14.218], [2.234, 4.591, 18.735], [1.726, 4.972, 14.616], [5.95, 10.452, 11.831], [5.17, 0.412, 14.008], [7.268, 9.908, 17.492], [0.467, 5.961, 20.199], [7.185, 3.051, 16.783], [2.458, 7.318, 11.549], [6.911, 0.978, 15.884], [0.02, 6.026, 12.09], [4.278, 1.373, 16.275], [5.594, 4.15, 18.133]]}, "structure_after_r2SCAN": {"cell_angstrom": [10.5, 10.5, 29.0], "elements": "O O Si O Si O O O O O Si Si O O O O O O O Si O O Si O O O O O Si O O O O Si O Si O Si O O Si O O O Si O O O Si O Si Si Si Si Si O O O O O O O O O Si Si Si Si O Si O Si O O O Hf O O O O O O O Hf Hf O O O O O Hf Hf O O O O O O Hf Hf O O Hf O Hf O O Hf Hf O Hf Hf O O Hf O Hf O O Hf O O O O O O Hf O Hf O O Hf O O O Hf O Hf Hf O O Hf Hf O O Dy O Lu O Lu Dy Dy O O Dy O Lu O Lu O O O O O", "tags": "11101100100001111100010011001010101110101001101101000000001100000111111121221212111222211121221111211111122112211222122221212222112211121122211211111111111111111111", "positions_angstrom": [[0.312, 8.641, 12.453], [10.34, 4.108, 9.505], [1.173, 0.717, 9.15], [2.556, 7.418, 8.654], [1.159, 3.473, 10.579], [3.825, 0.233, 11.558], [2.048, 0.667, 7.827], [3.734, 3.728, 5.893], [10.213, 1.1, 8.546], [0.396, 8.59, 7.609], [4.088, 7.032, 8.304], [5.14, 9.681, 6.775], [4.251, 5.845, 7.216], [9.708, 6.785, 14.565], [0.593, 2.857, 15.846], [0.992, 3.603, 12.129], [0.281, 7.368, 9.987], [8.802, 3.116, 14.795], [7.866, 5.01, 7.504], [4.957, 4.532, 6.578], [5.914, 10.472, 7.976], [8.113, 10.527, 9.437], [1.022, 4.642, 8.467], [4.654, 8.32, 7.514], [3.939, 5.232, 12.224], [6.202, 9.033, 10.056], [7.579, 8.41, 7.805], [7.849, 2.363, 8.244], [5.907, 5.85, 14.896], [9.134, 9.117, 5.733], [3.091, 2.075, 13.499], [1.551, 3.405, 7.555], [7.32, 4.198, 9.903], [1.189, 8.236, 8.958], [3.546, 8.456, 18.226], [5.453, 0.456, 15.234], [7.539, 6.957, 11.247], [7.139, 3.821, 8.324], [6.75, 6.564, 13.706], [9.204, 5.132, 5.361], [0.853, 7.408, 11.624], [6.347, 9.361, 5.699], [3.873, 10.435, 6.102], [2.094, 4.609, 9.727], [6.656, 7.569, 12.42], [7.524, 7.031, 5.618], [5.037, 7.669, 12.114], [1.528, 1.941, 10.151], [2.306, 0.413, 6.243], [1.321, 9.694, 9.723], [7.704, 5.474, 5.956], [7.001, 9.549, 8.799], [0.225, 5.644, 5.749], [2.143, 3.384, 6.014], [7.676, 8.526, 6.18], [5.615, 3.677, 7.795], [6.231, 4.824, 5.549], [2.024, 1.841, 5.51], [4.532, 6.538, 9.803], [8.934, 2.168, 10.628], [0.423, 7.21, 5.293], [0.58, 5.734, 7.343], [1.295, 9.807, 5.578], [1.266, 4.502, 5.184], [0.193, 8.676, 6.018], [3.985, 6.636, 11.383], [7.73, 3.142, 11.211], [8.802, 1.453, 9.191], [8.495, 4.263, 12.08], [3.562, 0.516, 13.085], [2.816, 10.044, 14.164], [9.74, 1.981, 15.475], [9.348, 6.992, 21.538], [6.549, 2.189, 11.621], [7.598, 9.745, 23.312], [5.851, 8.456, 22.932], [4.085, 10.462, 19.715], [2.353, 4.473, 21.348], [1.081, 8.52, 19.138], [4.102, 2.062, 23.37], [8.245, 3.491, 18.208], [6.104, 1.875, 17.778], [8.452, 8.731, 15.983], [9.354, 3.214, 22.936], [0.6, 0.629, 21.838], [5.856, 4.464, 21.351], [0.604, 2.063, 23.365], [2.486, 1.763, 18.03], [9.058, 1.474, 16.892], [4.233, 2.987, 19.576], [9.349, 8.457, 22.93], [9.397, 5.03, 18.971], [4.096, 9.747, 23.306], [7.6, 7.305, 23.358], [4.631, 6.703, 15.334], [5.397, 9.535, 16.009], [2.033, 9.944, 16.795], [7.624, 1.655, 19.876], [7.6, 5.874, 21.832], [9.353, 1.709, 18.908], [3.176, 3.614, 15.922], [0.728, 0.811, 19.723], [5.04, 8.564, 19.622], [9.003, 7.088, 18.356], [2.15, 3.035, 19.584], [4.097, 7.307, 23.358], [4.1, 4.502, 23.304], [2.296, 10.198, 18.724], [2.336, 6.742, 18.811], [0.596, 9.748, 23.302], [4.098, 5.876, 21.832], [6.41, 3.46, 19.384], [7.556, 5.324, 19.803], [7.604, 2.06, 23.373], [4.101, 0.629, 21.844], [0.602, 4.503, 23.299], [4.295, 2.746, 17.462], [5.854, 9.715, 21.353], [2.351, 6.995, 21.534], [5.854, 3.211, 22.938], [2.353, 1.743, 21.55], [10.087, 5.244, 16.976], [5.85, 6.989, 21.542], [6.579, 8.768, 18.621], [2.348, 9.719, 21.348], [9.352, 4.468, 21.348], [2.353, 3.214, 22.934], [5.853, 1.74, 21.557], [3.486, 4.068, 13.813], [2.108, 6.726, 16.821], [9.351, 1.743, 21.552], [7.602, 0.626, 21.845], [10.246, 0.667, 14.674], [4.109, 6.582, 19.794], [0.127, 3.309, 19.266], [2.349, 8.459, 22.927], [9.053, 10.107, 18.637], [1.549, 4.801, 16.365], [0.599, 5.878, 21.826], [7.605, 4.501, 23.306], [9.344, 9.718, 21.352], [8.771, 6.78, 16.249], [9.664, 8.517, 19.496], [0.601, 7.307, 23.354], [7.168, 5.604, 15.973], [10.142, 4.671, 13.563], [7.298, 9.034, 12.845], [8.957, 5.779, 10.526], [5.436, 4.293, 14.578], [3.481, 8.414, 15.922], [2.069, 1.191, 15.52], [9.33, 9.1, 13.926], [2.37, 4.609, 18.334], [1.783, 5.041, 14.381], [5.999, 10.551, 11.558], [5.152, 0.407, 13.643], [7.36, 10.163, 17.156], [0.58, 6.032, 19.764], [7.142, 3.221, 16.233], [2.468, 7.272, 11.498], [6.918, 1.079, 15.426], [0.001, 6.083, 11.977], [4.293, 1.362, 15.914], [5.623, 4.256, 17.718]]}, "notes_on_the_results": {"known_limit": "Where our DFT code holds a lanthanide's 4f shell in the core, it uses pslibrary's PAW files with an added f projector. That projector was set by agreement with VASP, so a repeat in VASP isn't wholly independent. "}, "run_times": ["melt and quench of 2 cells with the learned potential PET-MAD, 64 runs (164 atoms): 3,044 to 5,144 s each on 4 vCPUs (AMD EPYC).", "r²SCAN relaxation in our DFT code, 128 runs (164 atoms): 127 to 1,263 s each on 16 vCPUs (AMD EPYC, Intel Xeon).", "HSE06 single point in our DFT code, 4 runs (164 atoms): 567 to 900 s each on 16 vCPUs (AMD EPYC)."]}